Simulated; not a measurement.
{"formula": "BaSb2F12", "space_group": "P-1", "property": "Seebeck coefficient against doping and temperature", "of": {"carriers": "holes"}, "method": {"name": "Boltzmann equation at a constant relaxation time, on r²SCAN's bands with spin–orbit coupling and without rVV10", "program": "The DFT code and BoltzTraP2 26.3.1", "known_error": "In our only tests with gaps over 1 eV in r²SCAN, on three oxides and TiCoSb, whose gaps reach 2.2 eV, it fell short of all 14 measured coefficients, typically by a third. Our checks add no k-points between the lines that a note describes, so a value can occasionally be off by several times what they show, above all where many bands cross near an edge, as in a supercell."}, "notes": ["Each mass is that of one parabolic band with as many holes and the same conductivity or Seebeck coefficient.", "The values without an axis are for grains of all orientations side by side. In so low a symmetry the axes are the conductivity's principal ones, which are found anew at each doping and temperature.", "While one sign of carrier conducts, the coefficient depends on how the relaxation time changes with energy, and not on its length. The second set of values has scattering in proportion to the density of states, which in doped crystals missed measurements by more, nearly always falling short, and sometimes had the wrong sign.", "Doping only moves the Fermi level in the static crystal's bands, which is crude at 10²¹ per cm³. Phonon drag and polarons are left out, and whether the crystal can be so doped or so heated isn't calculated.", "The remaining notes are on the crystal's structure and ground state.", "The gap of a halide in r²SCAN+rVV10 is typically 25 to 35% too narrow, by our tests."], "caution": "Some of these results are doubtful; see the notes after them.", "values": {"net_doping_per_cm3": [1e+18, 1e+19, 1e+20, 1e+21], "seebeck_coefficient_microvolt_per_K": {"300 K": [841, 643, 444, 246], "600 K": [901, 702, 504, 306], "900 K": [935, 737, 538, 340]}, "seebeck_coefficient_with_scattering_by_density_of_states_microvolt_per_K": {"300 K": [820, 622, 424, 229], "600 K": [902, 703, 505, 308], "900 K": [951, 752, 554, 357]}, "seebeck_coefficient_by_axis_microvolt_per_K": {"best conducting": {"300 K": [824, 626, 428, 228], "600 K": [877, 679, 480, 282], "900 K": [913, 714, 516, 318]}, "second": {"300 K": [871, 672, 474, 278], "600 K": [921, 722, 524, 325], "900 K": [944, 745, 547, 348]}, "third": {"300 K": [886, 687, 489, 294], "600 K": [958, 759, 561, 363], "900 K": [987, 789, 590, 392]}}, "conductivity_over_relaxation_time_1e18_per_ohm_m_s": {"300 K": [0.0011, 0.011, 0.11, 1.1], "600 K": [0.00069, 0.0069, 0.069, 0.67], "900 K": [0.00053, 0.0053, 0.053, 0.52]}, "conductivity_over_relaxation_time_by_axis_1e18_per_ohm_m_s": {"best conducting": {"300 K": [0.0022, 0.022, 0.22, 2.1], "600 K": [0.0012, 0.012, 0.12, 1.1], "900 K": [0.0008, 0.008, 0.08, 0.78]}, "second": {"300 K": [0.00085, 0.0085, 0.085, 0.83], "600 K": [0.00066, 0.0066, 0.066, 0.65], "900 K": [0.00054, 0.0054, 0.054, 0.53]}, "third": {"300 K": [0.00027, 0.0027, 0.027, 0.26], "600 K": [0.00026, 0.0026, 0.026, 0.26], "900 K": [0.00025, 0.0025, 0.025, 0.25]}}, "fermi_level_below_the_valence_band_top_eV": {"300 K": [-0.21, -0.15, -0.09, -0.02], "600 K": [-0.46, -0.34, -0.22, -0.1], "900 K": [-0.73, -0.55, -0.37, -0.19]}, "conductivity_mass_in_electron_masses": {"300 K": [25, 25, 25, 27], "600 K": [41, 41, 41, 42], "900 K": [53, 53, 53, 54]}, "seebeck_mass_in_electron_masses": {"300 K": [15, 15, 15, 14], "600 K": [12, 12, 12, 12], "900 K": [10, 10, 10, 10]}, "highest_power_factor_over_relaxation_time_1e10_W_per_m_K2_s": {"300 K": 6.4, "600 K": 6.3, "900 K": 6.0}, "doping_at_that_power_factor_per_cm3": {"300 K": 1e+21, "600 K": 1e+21, "900 K": 1e+21}, "seebeck_coefficient_at_that_power_factor_microvolt_per_K": {"300 K": 246, "600 K": 306, "900 K": 340}, "gap_of_these_bands_eV": 5.92}, "structure": {"cell": {"a": 4.916, "b": 4.924, "c": 8.864, "alpha": 101.96, "beta": 91.98, "gamma": 96.94}, "sites": [["Ba", "1a", 0, 0, 0], ["Sb", "2i", 0.4023, 0.3105, 0.7181], ["F", "2i", 0.1253, 0.4637, 0.8501], ["F", "2i", 0.1724, 0.9657, 0.7027], ["F", "2i", 0.2405, 0.4017, 0.547], ["F", "2i", 0.3116, 0.8524, 0.3812], ["F", "2i", 0.3781, 0.336, 0.2176], ["F", "2i", 0.4593, 0.7797, 0.092]], "relaxed_in": "r²SCAN+rVV10", "starting_structure": "a calculated one from the Materials Project"}, "ground_state": {"method": "r²SCAN+rVV10", "program": "dft", "energy_above_hull_meV_per_atom": 0, "magnetic_order": "none"}, "notes_on_the_results": {"notes": ["The holes are so heavy that they may hop rather than move in bands, which the calculation assumes.", "The bands have a gap of 5.92 eV, against a gap of 5.91 eV without spin–orbit coupling.", "Within 0.3 eV of their top, the valence bands have maxima at Γ (one valley), at a point near k = (0.4, 0.1, −0.16) (one valley, 0.05 eV lower), at the zone-boundary point k = (0, 0.5, −0.5) (one valley, 0.08 eV lower), at the zone-boundary point k = (0.5, 0, −0.5) (one valley, 0.10 eV lower) and further off at other points. Here k is in the reciprocal axes of the conventional cell. Valleys with a barrier of under 15 meV between them count as one. Where two bands cross, the interpolation can make the crossing look like a valley.", "The sums count the calculated bands' states within 1.2 eV of the band edges, with BoltzTraP2's limit on the Fermi function's argument (fd._FD_XMAX) set to 60. For the second set, our script finds the mean squared velocity at each energy in bins of 0.005 meV, on up to eight randomly shifted k-meshes.", "BoltzTraP2 interpolated the bands from 1,204 k-points that symmetry leaves distinct, and misses further points near the edges by about 1 meV. The crystal's lattice planes lie up to 8.7 Å apart, so each k-point near a band edge was put on a line of 16 across the zone, at right angles to those planes. As a check, the sums were repeated with lines of half as many, and with a Fourier series that is smoother from one line to the next, each time with other random shifts. That changes the given tables of Seebeck coefficients and conductivities by 3% or less, with a coefficient's size taken as at least 86 μV/K and at most 500.", "The highest power factor is sought among the dopings of 10¹⁷ to 10²¹ per cm³ that give the coefficient the carriers' own sign, and leave the Fermi level within 0.5 eV of the gap. At 300, 600 and 900 K it is still rising at one of those limits.", "The remaining notes are on the crystal's structure and ground state.", "The crystal's relaxation began in space group P1 with 15 atoms in the primitive cell, and ended within 0.03 Å of the higher symmetry of space group P-1."]}, "run_times": {"this_property": ["r²SCAN single point (15 atoms, 48 k-points): 14 s on 4 vCPUs (AMD EPYC).", "r²SCAN single point (15 atoms, 192 k-points): 14 s on 16 vCPUs (AMD EPYC).", "r²SCAN single point with band energies (15 atoms, 48 k-points, bands at 184 k-points): 17 s on 16 vCPUs (AMD EPYC).", "r²SCAN single point with band energies (15 atoms, 48 k-points, bands at 37 k-points): 22 s on 4 vCPUs (AMD EPYC).", "r²SCAN+SOC single point with band energies, 7 runs (15 atoms, 48 k-points): from 73 s (bands at 100 k-points) to 4.8 min (bands at 208 k-points) on 16 vCPUs, summing to 18 min.", "BoltzTraP2, band interpolation and Boltzmann transport, 3 runs (15 atoms, 20 bands): from 48 s (604 irreducible k-points) to 72 s (1,204 irreducible k-points) on 4 vCPUs (Intel Xeon), summing to 3.0 min.", "BoltzTraP2, band interpolation and search for valleys (15 atoms, 20 bands, 171 irreducible k-points): 2 s on 4 vCPUs (AMD EPYC).", "Together these used 5.3 vCPU-hours."]}}